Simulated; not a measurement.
{"formula": "SrAlH5", "space_group": "Pbcm", "property": "large polarons", "method": {"name": "r²SCAN, by Fröhlich's model and Feynman's solution of it, from the band masses, the Born charges and the vibrations at Γ", "program": "dft", "known_error": "In our tests on six simple semiconductors and halides, the electrons' coupling lay within 20% of the value that follows from measurements in five (listed by Devreese, arXiv:cond-mat/0004497) and was half of it in CuCl (whose measured phonon we took from memory), and holes, edges of d or f bands and compounds of Pb, Bi or Po weren't tested."}, "notes": ["Masses are in electron masses, at the polar phonons' energy from each band edge, and α is the Fröhlich coupling. The model leaves out short-range forces, which can trap a carrier whatever its α.", "Here k is in the reciprocal vectors of the cell that is given.", "The remaining notes are on the crystal's structure and ground state.", "A real form can lie above another if it is made at high pressure or temperature. DFT can also misrank two forms, as r²SCAN puts rutile above anatase, and hcp Co above bcc.", "The gap in r²SCAN is typically 20 to 30% too narrow, by our tests."], "values": {"electron_frohlich_coupling": 1.79, "electron_polaron_binding_meV": 176, "electron_polaron_mass_m_e": 0.98, "hole_frohlich_coupling": 1.68, "hole_polaron_binding_meV": 163, "hole_polaron_mass_m_e": 0.87, "mean_longitudinal_polar_phonon_meV": 96}, "structure": {"cell": {"a": 4.633, "b": 12.482, "c": 5.023}, "sites": [["Sr", "4d", 0.2227, 0.0966, 0.25], ["Al", "4d", 0.2212, 0.8358, 0.25], ["H", "4c", 0.9527, 0.25, 0], ["H", "4d", 0.0993, 0.4077, 0.25], ["H", "4d", 0.4871, 0.2617, 0.25], ["H", "8e", 0.3185, 0.5785, 0.5022]], "relaxed_in": "r²SCAN", "starting_structure": "a measured one, of the deuterated compound, from the Crystallography Open Database"}, "ground_state": {"method": "r²SCAN", "program": "dft", "energy_above_hull_meV_per_atom": 8, "magnetic_order": "none"}, "notes_on_the_results": {"notes": ["ε∞ is 4.22 and ε₀ is 13.7, and 1/ε∞ − 1/ε₀, as a mean over directions, is 0.163. The longitudinal polar modes that screen most lie between 27 and 189 meV. One mean stands for them only roughly.", "Electrons, at the zone-boundary point k = (0.5, 0, 0): the conductivity mass is 0.65, and α uses ⟨√m⟩² = 0.75. Summed over the polar modes, α is 1.79, and with a mean phonon of 96 meV the length √(ħ/2mω) is 7.3 Å. The polaron is bound by 176 meV, and its mass is 0.98. With the band's anisotropy, the coupling is taken to add to the polaron's mass as α = 2.14 would in a round band. By direction and band, the masses run from about 0.32 to 1.5 or more, so one mass stands for them only roughly.", "Holes, at Γ: the conductivity mass is 0.63, and α uses ⟨√m⟩² = 0.66. Summed over the polar modes, α is 1.68, and with a mean phonon of 95 meV the length √(ħ/2mω) is 7.8 Å. The polaron is bound by 163 meV, and its mass is 0.87.", "The remaining notes are on the crystal's structure and ground state.", "The crystal lies 8 meV per atom above another structure of this formula, one from the Materials Project in space group P2_12_12_1."]}, "run_times": {"this_property": ["r²SCAN DFPT Γ-point phonons, permittivity and Born charges with their ground state (28 atoms, 32 k-points, further k-points of its own for the field's response): 28 s on 16 vCPUs (AMD EPYC).", "r²SCAN single point with band energies, 2 runs (28 atoms, 32 k-points, bands at 56 k-points): 7 s each on 16 vCPUs (AMD EPYC).", "r²SCAN single point with band energies (28 atoms, 32 k-points, bands at 8 k-points): 7 s on 4 vCPUs (AMD EPYC).", "Together these used 12 vCPU-minutes."]}}